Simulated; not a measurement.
{"material": "amorphous SiO₂/largely crystalline HfO₂ with an oxide layer of Ag, at 10.9×10¹⁴ cations/cm²", "family": "thinner and thicker dipole layers between amorphous silica and largely crystalline hafnia", "design": {"dopant": "Ag", "codopant": null, "share": 50, "cations": 12}, "added_cations_1e14_per_cm2": {"Ag": 10.88}, "method": "Learned potentials made this structure. NEP89 quenched the two films, and PET-MAD relaxed them, and then, with every mass set to 25 u, melted the middle of the stack at 5000 K, held it at 3200 K for 4.5 ps, cooled it to 1400 K in 9 ps and then to 100 K, and relaxed it. r²SCAN at 500 eV (PAW, Γ point, dipole correction) then relaxed it for up to 12 steps, towards 0.12 eV/Å. Atoms tagged 0 stayed where the potentials put them, and those tagged 2 moved as one body. The undoped stacks' and crystalline oxides' values were calculated beforehand in the DFT code, with the same PAW files. A threshold shift is the vacuum step of a blank, which is the same stack with a layer of HfO₂, less this stack's. The blank's layer has as many cations as this one. What HSE06 adds to the blank is taken from a blank with eight. No cell was tested for whether bonds still join the silica to the hafnia.", "check_against_measurements": "At this dose the method failed its check. With La, Al and Y, mean shifts from the blank were 0.37 V off, where predicting no shift gives 0.29, though the three came out in the measured order. From the stack with no layer, which wasn't the check's zero, they were 0.20 V off. The measured values were interpolated or scaled from other doses, and the other elements and quantities are unchecked at this one. No measured shift was compared for Ag.", "limits": "There is no silicon channel, gate metal or fixed charge, and the layer was put at the interface by hand. The potentials have no explicit long-range electrostatics. PET-MAD's energies favour large dipoles more than r²SCAN's do, so it probably exaggerates differences between layers. The slab's free faces can set its gap. The melt's height is fixed by an assumed volume for each oxide, which the added thickness mostly repeats.", "note": "This is one small glass. Its step scatters from glass to glass by 0.6 to 1.2 V, depending on the layer, so only the mean of many is a prediction. A state's shares are as the DFT code divides it among the atoms, and another division would give other shares.", "zero_of_the_shifts": "The blank only adds HfO₂ to HfO₂, which should shift nothing, yet its vacuum step lies 0.41 ± 0.05 V from that of the stack with no layer, for an unknown cause. So the zero of these shifts is unsure by about that much, and those from the blank were mostly more negative than the measured ones.", "threshold_shift_of_all_cells_V": {"mean": -1.134, "standard_error": 0.082, "cells": 111, "mean_from_the_stack_with_no_layer": -0.73}, "r2SCAN": {"vacuum_step_hafnia_less_silica_eV": -1.181, "slab_gap_eV": 1.039, "highest_filled_state_shares": {"Si": 0.01, "O": 0.38, "Hf": 0.02, "Ag": 0.59}, "lowest_empty_state_shares": {"Si": 0.01, "O": 0.58, "Hf": 0.02, "Ag": 0.38}, "threshold_shift_V": -0.334, "largest_force_left_eV_per_angstrom": 0.088, "dopants": {"Ag": {"effective_coordination_number": 2.67, "oxygen_bond_angstrom": 2.332, "share_of_its_oxygens_on_Si": 0.35, "share_of_its_oxygens_on_Hf": 0.75}}, "Si_O_Si_bridges": 42, "oxygens_on_one_Si": 12, "O_O_bonds": 0}, "structure_from_the_learned_potentials": {"cell_angstrom": [10.5, 10.5, 30.0], "elements": "Si Si O O O Si O Si Si O O Si O O Si O O O O O O Si O O Si Si Si Si O O O Si O O O O Si O Si O O O O O Si O O O Si O O Si O Si O O Si O O O Si O Si O O O O O Si O Si O Hf O Hf O O O O O O O O O Hf Hf Hf Hf O O O O O O O Hf Hf Hf O O O O O Hf Hf O O O O Hf O Hf O O O Hf O Hf Hf O Hf O O Hf O O O O Hf Hf Hf O Hf O O O O O Hf O Hf O O O O Ag Ag Ag Ag Ag O Ag Ag Ag O Ag O Ag Ag O Ag O", "tags": "110100111011100001001011010000100110001000000011011111000101111100111011111111111121212121222112112221222221222212122122121212212121112121111222111111111111111111", "positions_angstrom": [[8.164, 5.227, 13.408], [5.732, 7.542, 9.774], [6.332, 1.3, 5.462], [3.542, 4.192, 12.032], [5.314, 8.679, 8.67], [4.929, 1.329, 6.316], [4.561, 1.755, 11.971], [7.462, 3.873, 10.744], [9.33, 7.928, 13.214], [9.841, 3.925, 7.189], [5.844, 3.78, 10.816], [8.834, 1.229, 11.817], [1.004, 3.606, 11.731], [1.359, 10.039, 5.709], [8.41, 9.022, 7.656], [3.289, 8.158, 5.889], [5.456, 6.79, 6.685], [7.908, 5.034, 11.803], [3.045, 9.826, 7.902], [9.927, 9.384, 7.227], [4.486, 6.633, 10.289], [8.284, 3.799, 7.651], [2.32, 1.569, 10.621], [0.148, 8.685, 13.701], [10.483, 0.13, 6.354], [9.466, 3.891, 19.643], [7.74, 1.018, 6.236], [6.879, 6.454, 7.38], [4.402, 2.863, 6.396], [0.426, 1.409, 7.224], [10.319, 1.266, 11.169], [3.821, 6.833, 6.668], [3.861, 0.31, 5.626], [8.472, 1.835, 15.95], [5.612, 3.547, 13.503], [8.003, 7.577, 7.051], [0.567, 2.962, 7.615], [3.082, 6.84, 8.146], [0.923, 2.36, 10.675], [7.867, 2.301, 7.223], [8.279, 9.181, 9.248], [9.19, 0.723, 5.483], [6.716, 6.516, 8.999], [3.444, 5.372, 6.042], [4.472, 10.071, 8.675], [1.948, 3.514, 7.041], [0.255, 2.401, 15.084], [4.23, 10.362, 10.228], [2.856, 9.693, 6.271], [7.918, 8.553, 13.785], [8.017, 2.502, 11.366], [3.438, 5.803, 9.325], [6.537, 8.238, 10.999], [9.166, 2.388, 14.579], [8.104, 3.951, 9.243], [0.556, 2.949, 9.233], [3.469, 4.04, 6.991], [9.34, 6.328, 13.56], [7.447, 10.14, 7.018], [9.278, 8.133, 16.481], [4.91, 3.33, 12.094], [9.053, 1.262, 13.429], [2.091, 4.847, 11.725], [1.741, 6.049, 12.699], [3.98, 4.497, 8.496], [5.157, 0.792, 7.849], [2.151, 5.412, 10.186], [7.981, 10.434, 11.453], [3.481, 0.723, 11.382], [7.414, 4.981, 6.955], [8.014, 8.957, 10.825], [9.14, 8.078, 11.571], [7.656, 1.332, 20.402], [5.388, 2.628, 16.181], [4.178, 6.87, 20.345], [6.051, 2.747, 20.872], [9.438, 7.428, 20.848], [0.502, 7.842, 18.726], [8.14, 4.842, 19.628], [6.41, 4.906, 17.185], [1.623, 2.776, 17.645], [5.077, 0.156, 17.892], [2.44, 9.552, 24.529], [5.713, 5.524, 20.082], [2.438, 2.868, 23.004], [7.546, 6.644, 20.441], [5.938, 8.117, 23.009], [6.134, 3.901, 18.887], [4.188, 6.714, 22.523], [5.955, 7.971, 20.876], [9.44, 9.548, 24.534], [7.688, 9.236, 22.717], [2.438, 1.492, 24.476], [3.744, 5.084, 15.548], [2.885, 0.261, 19.76], [4.19, 0.203, 24.101], [9.437, 9.031, 18.375], [10.437, 1.895, 17.08], [2.439, 6.742, 24.479], [0.688, 9.236, 22.714], [0.691, 6.715, 22.523], [6.087, 10.284, 15.195], [0.688, 3.986, 22.711], [5.938, 2.869, 23.004], [7.69, 0.202, 24.102], [2.436, 4.301, 24.53], [7.687, 6.716, 22.523], [7.573, 9.946, 17.545], [4.187, 1.465, 22.52], [7.689, 5.452, 24.102], [0.691, 1.464, 22.518], [9.439, 2.868, 23.003], [5.962, 0.145, 20.416], [5.94, 4.297, 24.533], [2.436, 7.856, 20.918], [4.188, 5.452, 24.105], [7.69, 1.464, 22.519], [5.533, 4.388, 15.331], [0.689, 5.452, 24.102], [9.439, 6.739, 24.477], [0.839, 6.767, 20.308], [4.189, 3.986, 22.716], [4.25, 3.103, 18.93], [9.439, 8.118, 23.008], [6.89, 5.706, 14.315], [4.192, 9.238, 22.712], [9.439, 1.488, 24.472], [9.237, 2.765, 20.801], [2.44, 8.118, 23.007], [6.047, 9.245, 18.961], [0.69, 0.203, 24.1], [2.553, 2.755, 20.868], [4.236, 1.452, 20.352], [4.548, 7.94, 18.697], [5.938, 9.546, 24.538], [2.706, 5.694, 19.535], [9.439, 4.299, 24.531], [8.934, 10.385, 19.88], [6.416, 1.092, 16.712], [9.518, 3.151, 18.236], [2.339, 3.751, 19.206], [5.94, 1.486, 24.471], [7.689, 3.986, 22.714], [5.936, 6.737, 24.479], [8.684, 3.831, 14.092], [7.973, 6.369, 16.681], [3.854, 9.586, 14.807], [2.172, 8.202, 12.239], [0.763, 0.241, 20.445], [1.201, 8.608, 15.714], [7.651, 7.865, 18.887], [1.071, 0.333, 13.79], [5.696, 7.709, 13.88], [2.643, 9.924, 17.699], [2.916, 10.254, 12.543], [7.735, 9.167, 15.664], [0.093, 0.007, 17.529], [2.066, 3.797, 15.224], [2.94, 6.812, 14.386], [7.084, 2.107, 18.581], [3.75, 7.592, 16.721], [0.354, 4.737, 19.833]]}, "structure_after_r2SCAN": {"cell_angstrom": [10.5, 10.5, 30.0], "elements": "Si Si O O O Si O Si Si O O Si O O Si O O O O O O Si O O Si Si Si Si O O O Si O O O O Si O Si O O O O O Si O O O Si O O Si O Si O O Si O O O Si O Si O O O O O Si O Si O Hf O Hf O O O O O O O O O Hf Hf Hf Hf O O O O O O O Hf Hf Hf O O O O O Hf Hf O O O O Hf O Hf O O O Hf O Hf Hf O Hf O O Hf O O O O Hf Hf Hf O Hf O O O O O Hf O Hf O O O O Ag Ag Ag Ag Ag O Ag Ag Ag O Ag O Ag Ag O Ag O", "tags": "110100111011100001001011010000100110001000000011011111000101111100111011111111111121212121222112112221222221222212122122121212212121112121111222111111111111111111", "positions_angstrom": [[8.326, 5.254, 13.343], [5.742, 7.548, 9.778], [6.332, 1.3, 5.462], [3.552, 4.134, 11.937], [5.314, 8.679, 8.67], [4.929, 1.329, 6.316], [4.64, 1.76, 11.965], [7.502, 3.868, 10.743], [9.489, 7.938, 13.135], [9.841, 3.925, 7.189], [5.886, 3.807, 10.789], [8.868, 1.221, 11.803], [1.003, 3.593, 11.718], [1.359, 10.039, 5.709], [8.41, 9.022, 7.656], [3.289, 8.158, 5.889], [5.456, 6.79, 6.685], [8.006, 5.033, 11.76], [3.045, 9.826, 7.902], [9.927, 9.384, 7.227], [4.492, 6.639, 10.288], [8.284, 3.799, 7.651], [2.359, 1.588, 10.629], [0.326, 8.698, 13.555], [10.483, 0.13, 6.354], [10.003, 3.959, 19.45], [7.74, 1.018, 6.236], [6.879, 6.454, 7.38], [4.402, 2.863, 6.396], [0.426, 1.409, 7.224], [10.336, 1.244, 11.116], [3.821, 6.833, 6.668], [3.861, 0.31, 5.626], [8.826, 1.896, 15.917], [5.628, 3.668, 13.45], [8.003, 7.577, 7.051], [0.567, 2.962, 7.615], [3.082, 6.84, 8.146], [0.942, 2.347, 10.663], [7.867, 2.301, 7.223], [8.279, 9.181, 9.248], [9.19, 0.723, 5.483], [6.716, 6.516, 8.999], [3.444, 5.372, 6.042], [4.472, 10.071, 8.675], [1.948, 3.514, 7.041], [0.525, 2.483, 14.868], [4.253, 10.375, 10.222], [2.856, 9.693, 6.271], [8.115, 8.554, 13.79], [8.024, 2.482, 11.362], [3.44, 5.808, 9.33], [6.56, 8.231, 11.003], [9.396, 2.442, 14.505], [8.104, 3.951, 9.243], [0.556, 2.949, 9.233], [3.469, 4.04, 6.991], [9.515, 6.339, 13.464], [7.447, 10.14, 7.018], [9.675, 8.18, 16.357], [4.951, 3.346, 12.054], [9.154, 1.29, 13.401], [2.105, 4.818, 11.727], [1.829, 5.938, 12.814], [3.98, 4.497, 8.496], [5.157, 0.792, 7.849], [2.147, 5.461, 10.214], [8.013, 10.414, 11.484], [3.535, 0.749, 11.38], [7.414, 4.981, 6.955], [8.033, 8.95, 10.824], [9.196, 8.072, 11.509], [8.194, 1.398, 20.247], [5.749, 2.66, 16.04], [4.698, 6.934, 20.158], [6.584, 2.82, 20.702], [9.986, 7.51, 20.654], [1.022, 7.876, 18.513], [8.687, 4.925, 19.45], [6.754, 4.977, 17.071], [2.143, 2.738, 17.487], [5.543, 0.407, 18.04], [2.989, 9.606, 24.344], [6.257, 5.604, 19.967], [2.986, 2.922, 22.819], [8.091, 6.705, 20.274], [6.486, 8.171, 22.824], [6.634, 3.984, 18.795], [4.737, 6.768, 22.338], [6.491, 8.044, 20.697], [9.988, 9.602, 24.349], [8.236, 9.29, 22.532], [2.986, 1.546, 24.291], [3.968, 5.205, 15.629], [3.366, 0.272, 19.648], [4.739, 0.257, 23.916], [9.946, 9.075, 18.24], [10.937, 1.962, 16.883], [2.987, 6.796, 24.294], [1.237, 9.29, 22.529], [1.24, 6.769, 22.338], [6.481, 10.334, 15.24], [1.237, 4.04, 22.526], [6.487, 2.923, 22.819], [8.238, 0.256, 23.917], [2.984, 4.355, 24.345], [8.235, 6.77, 22.338], [8.012, 10.044, 17.476], [4.736, 1.519, 22.335], [8.237, 5.506, 23.918], [1.239, 1.518, 22.333], [9.987, 2.922, 22.818], [6.546, 0.191, 20.354], [6.488, 4.351, 24.348], [2.971, 7.909, 20.729], [4.736, 5.506, 23.92], [8.238, 1.518, 22.334], [5.733, 4.465, 15.29], [1.238, 5.506, 23.916], [9.987, 6.793, 24.292], [1.384, 6.824, 20.108], [4.737, 4.04, 22.531], [4.776, 3.168, 18.748], [9.987, 8.172, 22.823], [7.076, 5.745, 14.262], [4.74, 9.292, 22.527], [9.987, 1.542, 24.287], [9.779, 2.839, 20.611], [2.988, 8.172, 22.822], [6.557, 9.306, 18.877], [1.238, 0.257, 23.915], [3.096, 2.805, 20.666], [4.788, 1.44, 20.084], [5.069, 8.027, 18.519], [6.486, 9.6, 24.353], [3.257, 5.734, 19.361], [9.988, 4.353, 24.346], [9.478, 10.449, 19.73], [6.842, 1.22, 16.669], [10.045, 3.241, 18.032], [2.867, 3.786, 19.02], [6.488, 1.54, 24.286], [8.238, 4.04, 22.529], [6.484, 6.791, 24.294], [8.852, 3.866, 14.034], [8.336, 6.411, 16.546], [4.002, 9.718, 14.636], [2.165, 8.158, 12.097], [1.254, 0.316, 20.235], [1.524, 8.663, 15.609], [8.166, 7.924, 18.728], [1.156, 0.356, 13.758], [5.903, 7.784, 14.069], [3.227, 10.11, 17.45], [2.983, 10.266, 12.53], [8.111, 9.237, 15.638], [0.501, 0.056, 17.282], [2.236, 4.045, 14.953], [3.226, 6.889, 14.217], [7.621, 2.216, 18.452], [4.202, 7.686, 16.524], [0.892, 4.797, 19.65]]}, "run_times": ["melt and quench of 2 cells with the learned potential PET-MAD, 64 runs (162 atoms): 2,714 to 6,648 s each on 4 vCPUs (AMD EPYC, Intel Xeon).", "r²SCAN relaxation, 126 runs (162 atoms): 126 to 1,139 s each on 16 vCPUs (AMD EPYC, Intel Xeon).", "HSE06 single point, 3 runs (162 atoms): 479 to 527 s each on 16 vCPUs (AMD EPYC)."]}